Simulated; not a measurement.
{"formula": "Rb2Am3O6", "space_group": "C2/m", "property": "orbital make-up of the electronic states", "method": {"name": "r²SCAN, with Löwdin's projections of the states", "program": "our DFT code", "known_error": "In our tests on 61 crystals, our DFT code and VASP agreed within 0.05 eV on a centre and 1 point on a share nine times in ten, but another choice of orbitals often changes a share by 10 to 60% of itself, and typically moves a centre by 0.1 eV, or by 0.3 for an early metal's d and 0.7 for a metal's p."}, "notes": ["Our DFT code projects the states on free atoms' orbitals, made orthogonal by Löwdin's method, and our own script averages over energy, so counts and shares are approximate.", "A shell's centre is the mean energy of the middle 80% of its filled states, over all its element's atoms, and its marks are the means around their 10% and 90% points. Its count includes its share of the bonds, so a formally empty shell has one too.", "What a shell has below the lowest energy that is counted, as in the 2s bands of N, O and F, is left out, so its count can be short.", "Energies are from the Fermi level, and states are counted down to −12 eV, or −17 for Rb 4p. A shell may have gaps between its marks, so its centre is a mean and needn't be a level. Weight in a distant band can pull a mark far out, and the centre too.", "In reality the 5f states of Am are much changed by spin–orbit coupling and by correlation, which are left out, so their figures are only a rough guide.", "Densities of states are of both spins, and are converged to about 5%, except beside narrow peaks and in dips. Those at the Fermi level are averaged over about 0.1 eV, so beside a steep edge they take in its tail.", "The empty d shell of Rb isn't projected on, though those of Ca, Sr and Ba are. So the other atoms' figures take in part of that weight, and can read up to about a fifth higher than they would beside one of those three.", "The rest of the states lies in shells that aren't named, such as most elements' outer s, or in no orbital, as between the atoms. Most metals' empty p shells aren't projected on, so their neighbours' counts and shares take in part of that weight.", "The d shell of Am is wide enough to take in part of the neighbours' states, so its weight in the filled states and at the Fermi level can be too high.", "These states are calculated without spin–orbit coupling, which would split Rb 4p.", "The remaining notes are on the crystal's structure and ground state.", "Nearly all the compounds of Am from which the hull is built are copies of like elements' compounds, so a missing competing phase is likelier than usual.", "A partly filled 5f shell has several states in r²SCAN, and a calculation can end in one that is up to 0.1 eV per atom above the lowest, with another gap and another ranking of the magnetic orders. In our tests against measurement, r²SCAN bound trivalent americium too weakly, by about 0.8 eV for each Am atom, and tetravalent by 0.4. So it can make americium divalent where it really isn't.", "r²SCAN can give a metal moments that are too large, or that the real one lacks, and can choose the wrong order."], "caution": "The crystal's structure or ground state is in some doubt; see the notes after the results.", "structure": {"cell": {"a": 6.184, "b": 10.718, "c": 6.869, "beta": 107.34}, "sites": [["Rb", "4g", 0, 0.1671, 0], ["Am", "2c", 0, 0, 0.5], ["Am", "4h", 0, 0.3346, 0.5], ["O", "4i", 0.2709, 0, 0.3363], ["O", "8j", 0.2173, 0.1702, 0.664]], "relaxed_in": "r²SCAN", "starting_structure": "a guess, made by putting other elements into another crystal's structure, with its cell estimated from like compounds, by learned potentials and a fit to DFT's volumes"}, "values": {"filled_shells": {"Rb 4p": {"electrons_per_atom": 5.9, "centre_eV": -12.26, "lower_mark_eV": -12.7, "upper_mark_eV": -12.0}, "Am 6d": {"electrons_per_atom": 1.2, "centre_eV": -4.22, "lower_mark_eV": -5.0, "upper_mark_eV": -2.7}, "Am 5f": {"electrons_per_atom": 6.1, "centre_eV": -1.23, "lower_mark_eV": -3.3, "upper_mark_eV": -0.5}, "O 2p": {"electrons_per_atom": 4.8, "centre_eV": -3.78, "lower_mark_eV": -4.8, "upper_mark_eV": -2.8}}, "states_at_the_fermi_level_per_eV_per_atom": 0.34, "mean_states_per_eV_per_atom_in_ranges_from_the_fermi_level": {"−1.5 to 0 eV": 0.92, "−0.3 to 0 eV": 0.42, "0 to 0.3 eV": 0.23, "0 to 1.5 eV": 0.24}, "shares_at_the_fermi_level_percent": {"Am 5f": 71, "O 2p": 22, "Am 6d": 3, "the rest": 3}, "states_at_the_fermi_level_per_eV_per_atom_of_its_element": {"Am 6d": 0.043, "Am 5f": 0.9, "O 2p": 0.14}}, "ground_state": {"method": "r²SCAN", "program": "our DFT code", "energy_above_hull_meV_per_atom": 1, "magnetic_order": "ferromagnetic", "kind_of_order_is_decided_in_this_method": false}, "notes_on_the_results": {"notes": ["Within 1.5 eV of the Fermi level the density of states, per eV and atom and averaged over about 0.1 eV, is highest (2.41) at −1.05 eV. It stays above half of that from −1.18 to −0.88 eV. Unaveraged, it is under 0.002, as in a gap or a very light band, from about +1.08 to +1.63 eV.", "The remaining notes are on the crystal's structure and ground state.", "The ground state's moments on americium are the spins alone, without the orbital moments that spin–orbit coupling brings. The real moments on americium, and their order, may be quite different, or they may vanish.", "The magnetic order is undecided, since the lowest states are too close to rank with confidence.", "r²SCAN puts the filled 5f levels of americium too high and the empty ones too low, which can close a gap, and then makes its magnetic order unreliable. Such salts are usually insulators, so the real crystal may well have a gap.", "Spin–orbit coupling takes the ground state's density of states at the Fermi level from 0.34 to 0.26 per eV per atom."]}, "run_times": {"this_property": ["Our DFT code, r²SCAN single point with density of states (11 atoms, 294 k-points, 1,690-point k-mesh for the density of states, spin-polarised): 2.4 min on 16 vCPUs (Intel Xeon)."]}}